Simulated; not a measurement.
{"formula": "Hf2TiS6", "space_group": "C2/m", "property": "Seebeck coefficient against doping and temperature", "of": {"carriers": "electrons"}, "method": {"name": "Boltzmann equation at a constant relaxation time, on r²SCAN's bands with spin–orbit coupling and without rVV10", "program": "The DFT code and BoltzTraP2 26.3.1", "known_error": "In our tests on 18 doped crystals with gaps under 1 eV in r²SCAN, it missed 76 measured coefficients by 24 μV/K in the median, and nine in ten by under 100. Our checks add no k-points between the lines that a note describes, so a value can occasionally be off by several times what they show, above all where many bands cross near an edge, as in a supercell."}, "notes": ["The undoped values hang on the gap, and the coefficient above all on the assumption that electrons and holes have the same relaxation time. At 300 K they hold only for a perfect crystal, since a real one's defects can outnumber so few carriers.", "Each mass is that of one parabolic band with as many electrons and the same conductivity or Seebeck coefficient. Those are of the electrons alone, and count the undoped crystal's own among them.", "While one sign of carrier conducts, the coefficient depends on how the relaxation time changes with energy, and not on its length. The second set of values has scattering in proportion to the density of states, which in doped crystals missed measurements by more, nearly always falling short, and sometimes had the wrong sign.", "The highest power factor is sought among the dopings of 10¹⁷ to 10²¹ per cm³ that give the coefficient the carriers' own sign, and leave the Fermi level within 0.5 eV of the gap.", "Doping only moves the Fermi level in the static crystal's bands, which is crude at 10²¹ per cm³. Phonon drag and polarons are left out, and whether the crystal can be so doped or so heated isn't calculated."], "caution": "Some of these results are doubtful; see the notes after them.", "structure": {"cell": {"a": 13.21, "b": 3.564, "c": 8.495, "beta": 105.65}, "sites": [["Hf", "4i", 0.3342, 0, 0.6719], ["Ti", "2a", 0, 0, 0], ["S", "4i", 0.0262, 0, 0.2949], ["S", "4i", 0.306, 0, 0.3623], ["S", "4i", 0.3689, 0, 0.9778]], "relaxed_in": "r²SCAN+rVV10", "starting_structure": "a calculated one from the Alexandria database"}, "values": {"net_doping_per_cm3": [1e+18, 1e+19, 1e+20, 1e+21], "seebeck_coefficient_microvolt_per_K": {"300 K": [-598, -400, -211, -78], "600 K": [-548, -497, -304, -127], "900 K": [63, -276, -345, -161]}, "seebeck_coefficient_with_scattering_by_density_of_states_microvolt_per_K": {"300 K": [-548, -350, -157, -45], "600 K": [-436, -434, -242, -85], "900 K": [195, -133, -288, -118]}, "seebeck_coefficient_by_axis_microvolt_per_K": {"best conducting": {"300 K": [-597, -400, -210, -73], "600 K": [-651, -493, -298, -120], "900 K": [-268, -435, -340, -151]}, "second": {"300 K": [-567, -369, -179, -124], "600 K": [-99, -523, -348, -178], "900 K": [456, 225, -406, -215]}, "third": {"300 K": [-804, -606, -406, -55], "600 K": [-316, -517, -315, -90], "900 K": [216, null, -272, -120]}}, "conductivity_over_relaxation_time_1e18_per_ohm_m_s": {"300 K": [0.031, 0.31, 3.0, 26], "600 K": [0.031, 0.27, 2.6, 23], "900 K": [0.3, 0.36, 2.3, 21]}, "conductivity_over_relaxation_time_by_axis_1e18_per_ohm_m_s": {"best conducting": {"300 K": [0.079, 0.79, 7.7, 63], "600 K": [0.073, 0.67, 6.5, 55], "900 K": [0.43, 0.73, 5.5, 48]}, "second": {"300 K": [0.011, 0.11, 1.0, 9.6], "600 K": [0.012, 0.083, 0.83, 10], "900 K": [0.3, 0.18, 0.96, 11]}, "third": {"300 K": [0.0018, 0.019, 0.23, 4.3], "600 K": [0.0088, 0.048, 0.48, 3.6], "900 K": [0.17, 0.16, 0.4, 2.9]}}, "undoped_seebeck_coefficient_microvolt_per_K": {"300 K": null, "600 K": 109, "900 K": 110}, "undoped_seebeck_coefficient_with_scattering_by_density_of_states_microvolt_per_K": {"300 K": 201, "600 K": 256, "900 K": 230}, "undoped_seebeck_coefficient_by_axis_microvolt_per_K": {"best conducting": {"300 K": 1093, "600 K": -432, "900 K": -228}, "second": {"300 K": -994, "600 K": 627, "900 K": 462}, "third": {"300 K": 751, "600 K": 357, "900 K": 260}}, "undoped_conductivity_over_relaxation_time_1e18_per_ohm_m_s": {"300 K": 8.2e-06, "600 K": 0.018, "900 K": 0.3}, "undoped_conductivity_over_relaxation_time_by_axis_1e18_per_ohm_m_s": {"best conducting": {"300 K": 1.1e-05, "600 K": 0.025, "900 K": 0.41}, "second": {"300 K": 1.1e-05, "600 K": 0.022, "900 K": 0.32}, "third": {"300 K": 2e-06, "600 K": 0.0079, "900 K": 0.17}}, "undoped_carriers_of_each_sign_per_cm3": {"300 K": 120000000000000.0, "600 K": 2.9e+17, "900 K": 5.1e+18}, "fermi_level_above_the_conduction_band_bottom_eV": {"300 K": [-0.12, -0.06, 0.01, 0.13], "600 K": [-0.29, -0.17, -0.05, 0.11], "900 K": [-0.36, -0.3, -0.13, 0.08]}, "conductivity_mass_in_electron_masses": {"300 K": [0.92, 0.92, 0.94, 1.1], "600 K": [1.1, 1.1, 1.1, 1.2], "900 K": [1.2, 1.2, 1.2, 1.4]}, "seebeck_mass_in_electron_masses": {"300 K": [2.2, 2.2, 2.3, 2.7], "600 K": [2.4, 2.4, 2.4, 2.4], "900 K": [2.3, 2.3, 2.3, 2.2]}, "highest_power_factor_over_relaxation_time_1e10_W_per_m_K2_s": {"300 K": 18, "600 K": 39, "900 K": 53}, "doping_at_that_power_factor_per_cm3": {"300 K": 6e+20, "600 K": 6e+20, "900 K": 9e+20}, "seebeck_coefficient_at_that_power_factor_microvolt_per_K": {"300 K": -108, "600 K": -160, "900 K": -173}, "gap_of_these_bands_eV": 0.71}, "ground_state": {"method": "r²SCAN+rVV10", "program": "dft", "energy_above_hull_meV_per_atom": 14, "magnetic_order": "none"}, "notes_on_the_results": {"notes": ["The undoped crystal's own electrons and holes change the coefficient by 10 μV/K or more up to 10¹⁸ per cm³ at 600 K and up to 10¹⁹ at 900 K, and the second set's often at heavier doping and lower temperature too. Those values, of which some even have their sign reversed, hang on the gap, and on giving electrons and holes the same relaxation time. r²SCAN usually makes a gap too narrow. HSE06 gives these bands a gap of 1.28 eV.", "The bands have a gap of 0.71 eV, against a gap of 0.72 eV without spin–orbit coupling.", "Within 0.3 eV of their bottom, the conduction bands have minima at the zone-boundary point k = (0, 0, 0.5) (one valley) and at the zone-boundary point k = (0.5, 0.5, 0) (2 valleys, 0.08 eV higher). Here k is in the reciprocal axes of the conventional cell. Valleys with a barrier of under 15 meV between them count as one. Where two bands cross, the interpolation can make the crossing look like a valley.", "The sums count the calculated bands' states within 1.2 eV of the band edges, with BoltzTraP2's limit on the Fermi function's argument (fd._FD_XMAX) set to 60. For the second set, our script finds the mean squared velocity at each energy in bins of 0.005 meV, on up to eight randomly shifted k-meshes.", "BoltzTraP2 interpolated the bands from 1,441 k-points that symmetry leaves distinct, and misses further points near the edges by about 1 meV. The crystal's lattice planes lie up to 8.2 Å apart, so each k-point near a band edge was put on a line of 12 across the zone, at right angles to those planes. As a check, the sums were repeated with lines of half as many, and with a Fourier series that is smoother from one line to the next, each time with other random shifts. That changes the given tables of Seebeck coefficients and conductivities by 4% or less, with a coefficient's size taken as at least 86 μV/K and at most 500. Any that it changes by over 5%, or doesn't give, is null, as is an axis's coefficient wherever its conductivity is. So is any mass or power factor that rests on one, or itself changes by over 10%, or whose best doping isn't settled.", "The values without an axis are for grains of all orientations side by side. In so low a symmetry the axes are the conductivity's principal ones, which are found anew at each doping and temperature. It can conduct under 5% as well along the third as it does at best, so the coefficient there is of little use, and a few carriers of the other sign can set it.", "The remaining notes are on the crystal's structure and ground state.", "At its size, the gap in r²SCAN+rVV10 is typically 20 to 40% too narrow, by our tests, and can be under half the real one."]}, "run_times": {"this_property": ["r²SCAN single point, 2 runs (9 atoms): 7 s (60 k-points) and 16 s (225 k-points) on 4 vCPUs (AMD EPYC).", "r²SCAN single point with band energies (9 atoms, 120 k-points, bands at 206 k-points): 10 s on 16 vCPUs (AMD EPYC).", "r²SCAN single point with band energies (9 atoms, 120 k-points, bands at 52 k-points): 15 s on 4 vCPUs (AMD EPYC).", "r²SCAN+SOC single point with band energies, 3 runs (9 atoms, 120 k-points): from 12 s (bands at 64 k-points) to 48 s (bands at 269 k-points) on 16 vCPUs, summing to 87 s.", "r²SCAN+SOC single point with band energies, 4 runs (9 atoms, 120 k-points, bands at 221 k-points): 58 to 93 s each on 16 vCPUs (Intel Xeon), summing to 4.6 min.", "BoltzTraP2, band interpolation and Boltzmann transport, 3 runs (9 atoms, 10 bands): from 15 s (1,053 irreducible k-points) to 17 s (1,441 irreducible k-points) on 4 vCPUs (AMD EPYC), summing to 48 s.", "BoltzTraP2, band interpolation and search for valleys (9 atoms, 10 bands, 563 irreducible k-points): 5 s on 4 vCPUs (AMD EPYC).", "Together these used 1.8 vCPU-hours."]}}